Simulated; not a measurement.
{"formula": "Ni2S3", "space_group": "R-3", "property": "plasma frequency and Fermi velocity", "method": {"name": "r²SCAN", "program": "The DFT code and BoltzTraP2 26.3.1", "known_error": "In our tests on 28 metals, its plasma frequencies missed the measured ones by 13% in the median and were mostly too high, most of all in the magnets Fe and FeSn, at 1.7 and 2.6 times the measured."}, "notes": ["BoltzTraP2 interpolated the bands from 226 irreducible k-points. The sums over the Fermi surface are at 300 K, without spin–orbit coupling. The plasma frequency is Drude's, unscreened. All electrons are taken to have one mean free path λ, which isn't calculated. Correlations that make electrons heavier are left out.", "These are the figures of the magnetic order that is given, and can change much with that order.", "The remaining notes are on the crystal's structure and ground state.", "Without a U, r²SCAN can turn an insulating sulfide or selenide with moments into a metal, as r²SCAN did GaV₄S₈ in our tests, though most such metals had no gap in HSE06 either.", "r²SCAN can give a metal moments that are too large, or that the real one lacks, and can choose the wrong order."], "structure": {"cell": {"a": 5.828, "c": 15.991}, "sites": [["Ni", "3a", 0, 0, 0], ["Ni", "3b", 0, 0, 0.5], ["Ni", "6c", 0, 0, 0.1741], ["S", "18f", 0.0007, 0.3191, 0.091]], "relaxed_in": "r²SCAN", "starting_structure": "a calculated one from the Alexandria database"}, "values": {"plasma_frequency_eV": 1.59, "rms_fermi_velocity_1e5_m_per_s": 2.17, "resistivity_times_mean_free_path_1e-16_ohm_m2": 45.1, "lowest_plasma_frequency_eV": 1.49, "highest_plasma_frequency_eV": 1.76, "resistivity_times_mean_free_path_along_best_axis_1e-16_ohm_m2": 37.3, "resistivity_times_mean_free_path_along_worst_axis_1e-16_ohm_m2": 50.3, "spin_polarisation_of_current_percent": 55}, "ground_state": {"method": "r²SCAN", "program": "dft", "energy_above_hull_meV_per_atom": 90, "magnetic_order": "ferrimagnetic"}, "notes_on_the_results": {"notes": ["The plasma frequency is 1.49 eV in the ab plane and 1.76 along c, with a root mean square of 1.59.", "The resistivity times λ is 50.3 × 10⁻¹⁶ Ω m² in the ab plane and 37.3 along c, with a harmonic mean of 45.1.", "The mean plasma frequency is 1.40 eV for the majority spin and 0.75 eV for the minority spin, which add in squares. In these sums the two spins have 0.23 and 0.09 states per eV and atom, with root-mean-square velocities of 2.24 and 1.98 × 10⁵ m/s. With one relaxation time, the current's spin polarisation is 55%, in favour of the majority spin."]}, "run_times": {"this_property": ["r²SCAN single point with band energies, 3 runs (10 atoms, 9×9×9 k-mesh, spin-polarised): from 36 s (bands at 78 k-points) to 76 s (bands at 320 k-points) on 16 vCPUs (Intel Xeon), summing to 2.6 min.", "BoltzTraP2, band interpolation and Boltzmann transport, 2 runs (10 atoms): 4 s (9 bands, 226 irreducible k-points) and 5 s (8 bands, 78 irreducible k-points) on 4 vCPUs (AMD EPYC).", "Together these used 43 vCPU-minutes."]}}